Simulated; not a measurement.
{"material": "amorphous Al₆₁Hf₃₉ oxide", "nominal_atomic_percent": {"Al": 22.63, "Hf": 14.47, "O": 62.89}, "how_its_cells_were_made": "The learned potential PET-MAD-S 1.6 cooled 6 melts of about 97 atoms (starting temperature 3900 to 4400 K) at 85 to 97 K/ps, with its pressure corrected to DFT's, to 45% of their starting temperature, and then to 300 K in a few ps. VASP, in r²SCAN+rVV10 without spin, then relaxed each glass's atoms and volume at 0 K. Springs kept the hot anions from pairing. So fast a quench leaves more disorder than a real glass has, and the composition may really crystallise or unmix.", "cell": "Number 3 of 6. One cell's values scatter about the glass's.", "atoms_in_the_cell": {"Al": 22, "Hf": 14, "O": 61}, "structure": {"method": "A learned potential's quench, last relaxed in r²SCAN+rVV10 by our DFT code.", "cubic_cell_side_angstrom": 10.22, "positions_angstrom": {"Al": [[7.53, 1.88, 9.15], [10.13, 7.82, 0.95], [5.26, 7.97, 5.05], [9.82, 0.5, 9.49], [2.6, 7.74, 2.65], [7.91, 9.78, 1.32], [9.86, 4.88, 5.94], [1.5, 4.02, 3.35], [7.42, 6.26, 5.09], [0.04, 6.27, 3.42], [9.95, 3.05, 8.26], [7.23, 3.4, 6.22], [8.27, 3.53, 3.66], [7.63, 8.89, 6.9], [4.39, 1.14, 9.58], [2.75, 3.8, 6.21], [4.7, 3.57, 8.16], [5.03, 9.15, 1.38], [0.37, 8.31, 8.22], [2.19, 1.28, 4.15], [1.86, 10.16, 1.29], [2.13, 1.13, 8.35]], "Hf": [[4.67, 8.47, 8.3], [9.8, 1.37, 6.06], [6.07, 3.21, 1.37], [1.91, 5.78, 8.78], [2.42, 6.73, 5.69], [4.62, 6.04, 0.16], [2.51, 2.88, 0.82], [7.44, 6.49, 1.92], [4.16, 5.49, 3.33], [7.34, 5.57, 8.37], [7.15, 0.7, 3.96], [9.32, 4.14, 0.56], [4.89, 0.85, 6.3], [9.86, 8.98, 4.21]], "O": [[8.54, 5.82, 6.61], [5.81, 9.65, 4.77], [4.11, 7.81, 6.45], [5.51, 4.34, 9.68], [7.93, 5.7, 0.06], [5.94, 6.6, 3.98], [0.87, 8.21, 2.57], [8.11, 0.32, 10.0], [4.96, 9.71, 9.96], [5.9, 6.91, 8.8], [1.8, 2.92, 4.75], [0.65, 7.32, 9.67], [3.56, 7.6, 4.12], [4.52, 2.05, 0.97], [8.88, 8.33, 7.94], [3.58, 0.66, 4.88], [0.72, 3.64, 1.78], [9.86, 6.14, 1.68], [1.91, 1.28, 2.42], [4.12, 2.7, 6.59], [7.77, 2.61, 0.6], [3.39, 7.26, 9.35], [6.18, 4.33, 7.25], [0.85, 0.22, 4.86], [5.81, 1.92, 8.68], [0.18, 2.2, 9.83], [3.38, 4.84, 7.72], [1.81, 5.82, 3.56], [1.14, 2.24, 7.27], [6.79, 7.57, 6.07], [6.69, 2.47, 3.15], [8.06, 4.47, 2.23], [8.72, 10.03, 2.91], [5.62, 5.08, 1.91], [5.76, 7.54, 1.24], [0.28, 4.62, 9.03], [6.7, 1.79, 5.8], [3.43, 6.52, 1.77], [1.3, 5.0, 6.44], [9.18, 3.33, 6.49], [6.34, 10.09, 2.11], [8.38, 8.12, 1.15], [8.57, 9.83, 5.61], [0.78, 10.06, 8.24], [3.61, 5.06, 5.2], [3.64, 0.21, 7.86], [8.54, 7.01, 3.78], [9.91, 4.61, 4.15], [8.89, 1.34, 7.93], [2.82, 4.79, 0.09], [7.33, 4.46, 4.83], [3.22, 3.78, 2.62], [2.5, 0.78, 10.14], [3.31, 2.56, 9.0], [3.27, 9.17, 1.85], [8.25, 3.63, 8.76], [6.14, 9.65, 7.44], [0.27, 9.67, 0.63], [8.91, 2.02, 4.35], [0.5, 7.34, 4.98], [1.6, 7.41, 7.37]]}}, "density": {"method": "The volume that VASP's r²SCAN+rVV10 gave after the learned potential's quench.", "known_error": "It was 4% from the measured density (root mean square) in 45 oxide glasses and dense films.", "g_per_cm3": 6.33}, "thermal_conductivity": {"method": "Calculated by the harmonic theory of Allen and Feldman, in r²SCAN+rVV10 without spin, by our plane-wave PAW DFT code. That relaxed the cell's atoms again at its volume, to 0.003 eV/Å, and found its force constants by perturbation theory, at 500 eV and Γ. They were interpolated to 4×4×4 wavevectors, with the long-ranged forces of the Born charges. A mode's diffusivity sums its couplings to the others by the heat flux, and we gave that sum's delta function a Gaussian's standard deviation of 1.4 meV, which is four spacings of the lower half of the modes. The modes have Bose–Einstein statistics, and the structure is frozen at every temperature. Anharmonicity, the long free paths of sound waves, any electrons' heat and a film's interfaces are left out.", "known_error": "It usually reads low, and it failed its check on films. For about 55 bulk oxide glasses at room temperature, it gave a median 0.8 of the measured value, and 0.65 to 1.1 for eight in ten. About a quarter of those were measured as diffusivities, which we multiplied by our own heat capacities. For 19 oxide and nitride films the median was 0.8 too, but that range was 0.5 to 1.6, and it predicted the changes between one laboratory's films no better than assuming none. In–Zn and In–Ga–Zn oxides read 0.45 to 0.75, and no oxide of Hf or Zr could be checked. Other temperatures are nearly unchecked, and the cold values can be much lower still, as Si₃N₄'s was at 100 K.", "at_300_k_w_per_m_k": 1.0, "along_x_y_and_z_at_300_k_w_per_m_k": [1.04, 0.988, 0.974], "by_temperature_w_per_m_k": {"100 K": 0.386, "150 K": 0.599, "200 K": 0.772, "250 K": 0.903, "300 K": 1.0, "400 K": 1.12, "500 K": 1.2, "600 K": 1.24}}, "dielectric_response": {"method": "Perturbation theory in r²SCAN+rVV10 by our DFT code, on a shifted 2×2×2 mesh, with the ions' part from the harmonic modes at Γ. One soft mode can dominate that part in a cell.", "known_error": "These weren't themselves checked against measurements. In 356 oxide cells both constants were a median 2% above those of a method in VASP, whose static constant erred by about 25% against measured oxides. That one was 1.6 to 1.8 times too high for five of nine films with much La or Zr, and only 0.4 to 0.6 of the four highest measured constants, those of Nb₂O₅, SrTa₂O₆, LaLuO₃ and a bismuth borate.", "electronic_dielectric_constant": 3.59, "static_dielectric_constant": 14.8, "mean_born_charges_e": {"Al": 2.94, "Hf": 4.76, "O": -2.15}}, "run_times": ["r²SCAN+rVV10 relaxation, perturbation theory with a field and Allen–Feldman sums in our DFT code (97 atoms): 458 s on 16 vCPUs (AMD EPYC)."]}